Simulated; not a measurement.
{"formula": "La2RuSi2", "space_group": "C2/m", "property": "plasma frequency and Fermi velocity", "method": {"name": "r²SCAN", "program": "The DFT code and BoltzTraP2 26.3.1", "known_error": "In our tests on 28 metals, its plasma frequencies missed the measured ones by 13% in the median and were mostly too high, most of all in the magnets Fe and FeSn, at 1.7 and 2.6 times the measured."}, "notes": ["BoltzTraP2 interpolated the bands from 716 irreducible k-points. The sums over the Fermi surface are at 300 K, without spin–orbit coupling. The plasma frequency is Drude's, unscreened. All electrons are taken to have one mean free path λ, which isn't calculated. Correlations that make electrons heavier are left out.", "These are the figures of the magnetic order that is given, and can change much with that order."], "values": {"plasma_frequency_eV": 1.56, "rms_fermi_velocity_1e5_m_per_s": 2.13, "resistivity_times_mean_free_path_1e-16_ohm_m2": 46.3, "lowest_plasma_frequency_eV": 1.4, "highest_plasma_frequency_eV": 1.68, "resistivity_times_mean_free_path_along_best_axis_1e-16_ohm_m2": 42.0, "resistivity_times_mean_free_path_along_worst_axis_1e-16_ohm_m2": 57.5}, "structure": {"cell": {"a": 11.675, "b": 4.3, "c": 10.608, "beta": 120.65}, "sites": [["La", "4i", 0.0043, 0, 0.1727], ["La", "4i", 0.1869, 0, 0.5979], ["Ru", "4i", 0.2798, 0, 0.1219], ["Si", "4i", 0.3233, 0, 0.9258], ["Si", "4i", 0.4877, 0, 0.3701]], "relaxed_in": "r²SCAN", "starting_structure": "a calculated one from the Alexandria database"}, "ground_state": {"method": "r²SCAN", "program": "dft", "energy_above_hull_meV_per_atom": 54, "magnetic_order": "antiferromagnetic"}, "notes_on_the_results": {"notes": ["The plasma frequency is 1.68 eV along b, 1.60 at 13° from the normal to the bc plane and 1.40 at 13° from c, with a root mean square of 1.56. On their own k-mesh, these sums have 0.47 states per eV and atom at the Fermi level.", "The resistivity times λ is 42.0 × 10⁻¹⁶ Ω m² at 11° from a, 42.5 along b and 57.5 at 11° from the normal to the ab plane, with a harmonic mean of 46.3.", "The remaining notes are on the crystal's structure and ground state.", "Each spin is spread over several atoms or lies between them. The spin density's absolute value adds up to 0.51 μB per formula unit, and the moments within atomic spheres, without their signs, to 0.08. The state that counts as parallel spins has a net moment of 0.35 μB per formula unit, though part of that state's own spin density is opposed, so that its absolute value adds up to 0.55. DFT often gives a metal weak moments that the real one lacks, so this one's may not be real."]}, "run_times": {"this_property": ["r²SCAN single point with band energies, 6 runs (20 atoms, 240 k-points, spin-polarised): from 2.6 min (bands at 98 k-points) to 20 min (bands at 358 k-points) on 16 vCPUs (Intel Xeon), summing to 52 min.", "BoltzTraP2, band interpolation and Boltzmann transport, 3 runs (20 atoms, 18 bands): from 4 s (98 irreducible k-points) to 6 s (716 irreducible k-points) on 16 vCPUs (AMD EPYC), summing to 15 s.", "Together these used 14 vCPU-hours."]}}